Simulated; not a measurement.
{"formula": "Na2LiRhO4", "space_group": "P2/m", "property": "magnetic ordering temperature, exchange couplings and magnons", "method": {"name": "r²SCAN fit to collinear orders' energies, with a classical Monte Carlo", "program": "The DFT code and UppASD 6.0.2", "known_error": "On insulators in our tests, it came within a quarter of the measured ordering temperature for 8 of 17, and was mostly too high."}, "notes": ["The couplings are from the energies of collinear orders, with the relaxed crystal held. 20 runs were made, in cells of up to 32 atoms. The k-meshes have 36 to 60 points.", "The magnons are from linear spin-wave theory without anisotropy.", "The Curie–Weiss temperature is much rougher than an ordering temperature, and can have the wrong sign where couplings compete.", "A coupling's neighbours are the number of such pairs that an atom of its first site has, on average.", "With the same couplings, quantum spins S would have mean-field and Curie–Weiss temperatures (S + 1)/S times as large as these classical ones.", "The remaining notes are on the crystal's structure and ground state.", "r²SCAN can choose the wrong magnetic order, or give one to a crystal that really has none."], "caution": "The crystal's structure or ground state is in some doubt; see the notes after the results.", "values": {"neel_temperature_K": 54, "mean_field_temperature_K": 87, "curie_weiss_temperature_K": 5.4, "model_keeps_the_order": true, "magnon_bandwidth_meV": 41, "fastest_magnon_speed_km_per_s": 7.0, "slowest_magnon_speed_km_per_s": 3.9, "mean_spins_with_what_they_induce_μB": {"Rh": 2.0}, "chief_couplings": [{"pair": "Rh–Rh", "distance_Å": 3.09, "neighbours": 2, "spins": "parallel", "J_meV": 7.54}, {"pair": "Rh–Rh", "distance_Å": 5.17, "neighbours": 2, "spins": "opposed", "J_meV": -3.1}, {"pair": "Rh–Rh", "distance_Å": 5.49, "neighbours": 2, "spins": "opposed", "J_meV": -1.11}, {"pair": "Rh–Rh", "distance_Å": 6.02, "neighbours": 4, "spins": "opposed", "J_meV": -0.06}, {"pair": "Rh–Rh", "distance_Å": 6.17, "neighbours": 2, "spins": "parallel", "J_meV": -1.34}, {"pair": "Rh–Rh", "distance_Å": 6.28, "neighbours": 2, "spins": "parallel", "J_meV": -0.2}, {"pair": "Rh–Rh", "distance_Å": 6.29, "neighbours": 4, "spins": "opposed", "J_meV": -0.49}]}, "structure": {"cell": {"a": 5.17, "b": 3.086, "c": 5.486, "beta": 107.86}, "sites": [["Na", "1a", 0, 0, 0], ["Na", "1e", 0.5, 0.5, 0], ["Li", "1f", 0, 0.5, 0.5], ["Rh", "1g", 0.5, 0, 0.5], ["O", "2m", 0.2666, 0, 0.7051], ["O", "2n", 0.2786, 0.5, 0.2975]], "relaxed_in": "r²SCAN", "starting_structure": "a calculated one from the Alexandria database"}, "ground_state": {"method": "r²SCAN", "program": "dft", "energy_above_hull_meV_per_atom": 0, "magnetic_order": "antiferromagnetic"}, "notes_on_the_results": {"notes": ["They are fitted to E = −Σ J e·e over pairs of unit vectors, so a positive J favours parallel spins. There are 7 couplings, out to 6.3 Å, which take in those of longer bonds. The fit misses the energies by 0.08 meV per spin, where those energies span 23 meV per spin.", "All of one atom's couplings add up to: Rh +22.6 meV. In such a sum each counts as positive where it favours this order. In the model, parallel spins lie 11 meV per spin above this order, with the structure held.", "In the model this order is stable against every small turn, so no spiral, canting or other order lies lower.", "The remaining notes are on the crystal's structure and ground state.", "Without a U, the gap in r²SCAN of a compound with moments on an open d shell can be several times too narrow.", "The ground state leaves out spin–orbit coupling, which is strong on Rh, and can change or remove the moments, and with them the order and any gap."]}, "run_times": {"this_property": ["r²SCAN single point, 14 runs (16 atoms, 60 k-points, spin-polarised): 10 to 17 s each on 4 vCPUs (Intel Xeon), summing to 3.0 min.", "r²SCAN single point, 6 runs (32 atoms, 36 k-points, spin-polarised): 7 to 12 s each on 16 vCPUs (Intel Xeon), summing to 54 s.", "UppASD, classical Heisenberg Monte Carlo temperature scan with the model's ground state and spin waves (2 spins and 18 couplings per cell, supercells of some thousands of spins): 32 s on 16 vCPUs (AMD EPYC).", "Together these used 35 vCPU-minutes."]}}